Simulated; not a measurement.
{"formula": "Ni3S2", "space_group": "R32", "property": "a structure, formation energy and energy above competing phases from up to four learned potentials", "method": {"name": "a look by learned potentials, starting from the crystal as relaxed in r²SCAN", "program": "UPET 0.3.1; MACE 0.3.16; ASE 3.30", "run_in": "the learned potential PET-OMATPES", "as_run": ["Learned potentials relaxed the crystal again, with its symmetry kept, so the structure and all values here come from their relaxations and not from DFT's. They give no moments and no gap. This is PET-OMATPES's structure."], "in_general": "Up to four learned potentials, and not DFT, relax the crystal, its elements and its likeliest competing phases: PET-MAD 1.6 and PET-OMATPES, which learned r²SCAN, and PET-OMat and MACE-MPA-0, which learned PBE. The first that suits it gives the values. None has dispersion or tells magnetic orders apart. For nine in ten dense, nonmagnetic crystals, volume was within 1% of r²SCAN's, and energy above competing phases within 25 meV per atom. ASE relaxes each structure, and our own scripts compare their energies. A gas is taken as a solid, with a fixed correction to r²SCAN's gas in the potentials that learned that functional."}, "notes": ["potential | learned from | space group | volume (Å³ per atom) | formation energy (eV per atom) | height above the lowest mixture (meV per atom)", "Fixed settings of the potentials' relaxations of a crystal and its competing phases, unless a run says otherwise: BFGS moves the atoms and the cell together, in steps of up to 0.15 Å, until the forces are under 0.003 eV/Å or ten energies in a row lie within 0.04 meV per atom. It stops after 300 steps, or fewer in a cell of over 20 atoms, and has then settled only if its energy moved by under 2 meV per atom in the last fifth of those steps."], "caution": "Some of these results are doubtful; see the notes after them.", "values": {"volume_in_a_learned_potential_at_its_own_relaxed_structure_in_Å³_per_atom": 13.1, "formation_energy_in_a_learned_potential_at_its_own_relaxed_structures_in_eV_per_atom": -0.417, "energy_above_competing_phases_in_a_learned_potential_at_its_own_relaxed_structures_in_meV_per_atom": -39}, "structure": {"cell": {"a": 5.676, "c": 7.059}, "sites": [["Ni", "9d", 0.7449, 0, 0], ["S", "6c", 0, 0, 0.2455]], "relaxed_in": "r²SCAN", "starting_structure": "a measured one from the Crystallography Open Database"}, "notes_on_the_results": {"notes": ["Learned potentials relaxed the crystal again, with its symmetry kept, so the structure and all values here come from their relaxations and not from DFT's. They give no moments and no gap. This is PET-OMATPES's structure.", "Relaxed Ni₃S₂: space group R32, 5 atoms in the primitive cell, 13.10 Å³ per atom, 6.09 g/cm³", "{\"group\": \"R32\", \"cell\": {\"a\": 5.676, \"c\": 7.044}, \"sites\": [[\"Ni\", \"9d\", 0.745, 0, 0], [\"S\", \"6c\", 0, 0, 0.2462]]}", "Neighbours: Ni has 4 S (2 at 2.24 and 2 at 2.26 Å) and 4 Ni (2 at 2.47 and 2 at 2.51 Å) [NiS₄ tetrahedron, angles 100 to 128°]. S has 6 Ni (3 at 2.24 and 3 at 2.26 Å).", "PET-OMATPES | r²SCAN | R32 | 13.10 | −0.417 | −39", "PET-OMat | PBE | R32 | 13.35 | −0.348 | −25", "MACE-MPA-0 | PBE | R32 | 13.42 | −0.351 | −24", "Each potential's energies are on its own scale. It relaxed the elements too, and the listed phases that were likeliest to compete: 8 compounds of other formulas. In PET-OMATPES the energy above these competing phases is −39 meV per atom, which is the height above the mixture.", "PET-MAD is left out, since it learned from calculations without spin. Given the above, the following numbers count as no result, and can be far off. PET-MAD gave a volume of 13.14 Å³ per atom, a formation energy of −0.504 eV per atom and a height of −41 meV per atom above the lowest mixture.", "In PET-OMATPES, the lowest mixture is 85% Ni₉S₈ (from the Materials Project, space group C222) and 15% elemental Ni (space group Fm-3m), by atoms. In PET-OMat, it is 85% Ni₉S₈ (structure by analogy, space group Fm-3m) and 15% elemental Ni (space group Fm-3m), by atoms. In MACE-MPA-0 and PET-MAD, it is 51% Ni₂S (from Alexandria, space group Cmc2_1) and 49% Ni₉S₈ (structure by analogy, space group Fm-3m), by atoms.", "Relaxing the crystal took 11 steps in PET-OMATPES (from PET-OMat's result), 11 steps in PET-OMat and 13 steps in MACE-MPA-0."]}, "run_times": {"this_calculation": ["The learned potentials MACE-MPA-0, PET-MAD, PET-OMat and PET-OMATPES, relaxation in each, 13 runs: from 17 s (5 atoms) to 1.9 min (32 atoms) on 4 vCPUs, summing to 7.6 min."]}}